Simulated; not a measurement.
{"formula": "Ca2ZnSnO5", "space_group": "Cmc2_1", "property": "lattice thermal conductivity", "of": {"temperature_K": 300}, "method": {"name": "the phonons' Boltzmann equation with three-phonon, four-phonon and isotope scattering, and wave-like tunnelling between branches, on forces from r²SCAN", "program": "The DFT code, phono3py 4.13 and FourPhonon 1.3, with our own scripts for the force constants", "known_error": "In our test of r²SCAN near 300 K on 44 crystals that are bonded in three dimensions, it lay typically 13% above single crystals' measured values and 50% above polycrystals', and one in ten was off by a factor of 2."}, "notes": ["The crystal is taken as perfectly ordered, and any mixing of its elements on one kind of site, as in a solid solution, would usually lower the conductivity, and greatly if their masses differ widely.", "The conductivity is a mean over directions, for the perfect lattice as it is at 0 K, whether or not that survives to this temperature.", "The force constants were fitted to the forces in 78 randomly displaced supercells, with Born charges found by perturbation theory with r²SCAN.", "The strongest bonds set the cubic forces' share, which says little of a loosely held atom.", "The carriers' medians are weighted by the heat that each mode carries, and that of the free path needn't be the product of the other two. These medians follow whichever modes still carry the heat, so more scattering can raise them.", "The carriers' speed along a direction is only its part that way, and the figures that name no direction are of the mean.", "Branches are counted from the lowest at each wavevector.", "The phonons' mesh has 390 wavevectors, and a listed mode's share of the heat is that of all its equivalent wavevectors together. The modes nearest Γ also stand for the longer waves that the mesh misses, so their shares, and those of the lowest frequencies, depend on the mesh.", "Tunnelling between branches is in the conductivity, and is left out of the shares of the heat and of the medians.", "An element's sites are numbered in the order in which the structure lists them.", "Wavevectors q are in the reciprocal axes of the conventional cell.", "The values leave out spin–orbit coupling.", "The remaining notes are on the crystal's structure and ground state.", "The gap in r²SCAN is typically 20 to 30% too narrow, by our tests."], "structure": {"cell": {"a": 3.209, "b": 13.548, "c": 10.451}, "sites": [["Ca", "4a", 0, 0.1138, 0], ["Ca", "4a", 0, 0.1216, 0.4506], ["Zn", "4a", 0, 0.4904, 0.2413], ["Sn", "4a", 0, 0.228, 0.7044], ["O", "4a", 0, 0.0773, 0.681], ["O", "4a", 0, 0.2747, 0.3356], ["O", "4a", 0, 0.2796, 0.0681], ["O", "4a", 0, 0.3748, 0.6699], ["O", "4a", 0, 0.4977, 0.9277]], "relaxed_in": "r²SCAN", "starting_structure": "a calculated one from the Alexandria database"}, "values": {"conductivity_W_per_m_K": 4.1, "conductivity_by_axis_W_per_m_K": {"a": 7.3, "b": 2.5, "c": 2.3}, "isotopically_pure_conductivity_W_per_m_K": 4.1, "conductivity_in_100_nm_grains_W_per_m_K": 3.3, "conductivity_by_axis_within_one_100_nm_grain_W_per_m_K": {"a": 6.2, "b": 2.0, "c": 1.7}, "frequency_below_which_heat_is_carried_in_100_nm_grains_cm-1": {"50%": 107, "90%": 258}, "percent_of_heat_by_the_lowest_three_branches_in_100_nm_grains": 33, "lattice_thermal_diffusivity_mm2_per_s": 1.5, "isochoric_heat_capacity_MJ_per_m3_K": 2.63, "heat_carriers": {"median_free_path_nm": 11, "median_speed_km_per_s": 2.7, "median_lifetime_ps": 3.7, "percent_of_heat_capacity_that_carries_half_the_heat": 1.8}, "heat_carriers_along_the_best_direction": {"median_speed_km_per_s": 2.6, "median_lifetime_ps": 3.0, "percent_of_heat_capacity_that_carries_half_the_heat": 2.2}, "heat_carriers_along_the_worst_direction": {"median_speed_km_per_s": 2.0, "median_lifetime_ps": 5.7, "percent_of_heat_capacity_that_carries_half_the_heat": 0.33}, "frequency_below_which_heat_is_carried_cm-1": {"50%": 86, "90%": 229}, "percent_of_heat_by_frequency_cm-1": {"0 to 50": 22, "50 to 100": 35, "100 to 150": 20, "150 to 200": 9, "200 to 250": 6, "250 to 300": 3, "300 to 350": 2, "over 350": 4}, "percent_of_heat_by_branch": {"1": 10, "2": 18, "3": 11, "4": 14, "5": 6, "6": 4, "7 to 54": 37}, "modes_that_carry_the_most_heat": [{"branch": 4, "at": "q = (1/13, 0, 0)", "equivalent_wavevectors": 2, "frequency_cm-1": 58, "speed_km_per_s": 6.8, "lifetime_ps": 18, "percent_of_heat": 4.5}, {"branch": 1, "at": "q = (0, 0, 1/5)", "equivalent_wavevectors": 2, "frequency_cm-1": 17, "speed_km_per_s": 2.6, "lifetime_ps": 110, "percent_of_heat": 3.0}, {"branch": 2, "at": "q = (0, 1/3, 1/5)", "equivalent_wavevectors": 4, "frequency_cm-1": 33, "speed_km_per_s": 3.1, "lifetime_ps": 28, "percent_of_heat": 2.4}, {"branch": 2, "at": "q = (1/13, 0, 0)", "equivalent_wavevectors": 2, "frequency_cm-1": 28, "speed_km_per_s": 3.5, "lifetime_ps": 34, "percent_of_heat": 2.3}, {"branch": 2, "at": "q = (0, 1/3, 0)", "equivalent_wavevectors": 2, "frequency_cm-1": 29, "speed_km_per_s": 3.4, "lifetime_ps": 35, "percent_of_heat": 2.2}, {"branch": 2, "at": "q = (0, 0, 1/5)", "equivalent_wavevectors": 2, "frequency_cm-1": 24, "speed_km_per_s": 3.6, "lifetime_ps": 41, "percent_of_heat": 2.0}, {"branch": 2, "at": "q = (1/13, 0, 1/5)", "equivalent_wavevectors": 4, "frequency_cm-1": 36, "speed_km_per_s": 3.4, "lifetime_ps": 19, "percent_of_heat": 1.9}, {"branch": 4, "at": "q = (1/13, 1/3, 0)", "equivalent_wavevectors": 4, "frequency_cm-1": 76, "speed_km_per_s": 5.3, "lifetime_ps": 6.6, "percent_of_heat": 1.7}], "heat_capacity_weighted_anharmonic_linewidth_percent_of_frequency": 2.6, "cubic_forces_at_classical_thermal_displacements_percent_of_harmonic": 17, "four_phonon_percent_of_heat_carrying_phonons_scattering": 6, "tunnelling_percent_of_conductivity": 10}, "ground_state": {"method": "r²SCAN", "program": "dft", "energy_above_hull_meV_per_atom": 79, "magnetic_order": "none"}, "notes_on_the_results": {"notes": ["The conductivity would be 7% higher without four-phonon scattering, and 5% lower in the relaxation-time approximation.", "Our own correction for the longest sound waves, which phono3py's mesh samples poorly, gives 10% of the conductivity.", "The grains' walls are taken to scatter every phonon. The conductivity in grains includes 0.42 W/(m K) of tunnelling, which was calculated again with the walls' scattering added to the modes' widths. The values by axis within one grain include tunnelling.", "Tunnelling isn't calculated again for the mean values without four-phonon scattering and with one isotope of each element, but is held at 0.42 W/(m K).", "By the fitted force constants, the lowest optical mode at Γ is 43 cm⁻¹, with 44% of its kinetic energy on Ca (25% on Ca1 and 19% on Ca2), 27% on Sn and 26% on O; and the lowest mode of the waves that double the cell, at q = (0, 0, 1/2), is 40 cm⁻¹, moving the atoms mostly along a, with 38% of its kinetic energy on Sn, 24% on Ca (14% on Ca1), 22% on O and 16% on Zn. Under 40 cm⁻¹ the fit can be off by tens of cm⁻¹, and can hide a weak instability. A mode can be low because its atoms are heavy, so these shares needn't show which atom is held most loosely.", "A separate calculation of its harmonic spectrum, by frozen waves, found no imaginary mode at its own wavevectors."]}, "run_times": {"this_property": ["Drawing of randomly displaced supercells: 2 s on 4 vCPUs (Intel Xeon).", "r²SCAN single point, 16 runs: from 13 s (54 atoms, 4 k-points) to 25 s (90 atoms, 2 k-points) on 4 vCPUs (AMD EPYC), summing to 4.9 min.", "r²SCAN single point, 66 runs: from 7 s (72 atoms, 4 k-points) to 24 s (90 atoms, 2×2×2 k-mesh) on 16 vCPUs, summing to 12 min.", "r²SCAN DFPT permittivity and Born charges with their ground state (18 atoms, 80 k-points, further k-points of its own for the field's response): 36 s on 16 vCPUs (AMD EPYC).", "phono3py and FourPhonon, phonon Boltzmann transport with three-phonon scattering and randomly sampled four-phonon processes, after a fit of force constants to given forces (18 atoms, 390 three-phonon q-points): 4.6 min on 16 vCPUs (Intel Xeon).", "Together these used 5.0 vCPU-hours."]}}